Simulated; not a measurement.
{"formula": "CaGe2O5", "space_group": "C2/c", "property": "barrier to an ion's migration", "of": {"ion": "Ca", "charge": 2, "mechanism": "vacancy", "path": "the easiest"}, "method": {"name": "r²SCAN in a supercell, on paths from nudged elastic bands in the learned potential PET-MAD", "program": "The DFT code, with UPET 0.3.1 and ASE 3.30 for the paths", "known_error": "For doubly charged ions in crystals without moments we have compared only four barriers with measurements, which plain r²SCAN missed by 0.1 to 0.3 eV, three of them too low; the highest of those barriers is about 2.7 eV."}, "notes": ["The barrier is the least energy, above the lowest form of one isolated vacancy, at which the hops that were found join into an endless path. The energy to make the vacancy, its binding to other defects, and zero-point motion are left out.", "The supercell has 80 atoms and repeats every 8.8 Å, with the crystal's lattice held. The vacancy is made by removing Ca²⁺, against a uniform background charge, so no polaron goes with it.", "The potential's own figures and the size corrections come from structures that the learned potential PET-MAD relaxed and DFT didn't. The potential was trained on r²SCAN, and has no notion of charge.", "Each energy has its own size correction, for the strain between the defect and its periodic copies, which the potential finds in a cell of 320 atoms. By a sum over point charges, the charge's interaction with its copies makes the barrier too high by about 1.1 eV divided by the static permittivity, which wasn't calculated.", "Fixed settings of the search for hops, unless a run says otherwise: BFGS relaxes the defect's forms to 0.015 eV/Å or for 150 steps, whichever comes first. Each hop is first relaxed halfway along, in up to 5 of the roomiest ways past the atoms in between. Only hops that may bear on a barrier, and a few more, get a band, by one of those ways. Another way gets one only if its middle lies below that band's top, so a lower way can be missed. A band starts with 5 to 9 images between its ends, and has springs of 1 eV/Å² and the improved tangent. FIRE moves it to 0.3 eV/Å or for 25 steps, and then, with its top image climbing and looser limits for the others, to 0.04 eV/Å or for 80 steps. A band that passes a resting place is split there. A top image that hasn't settled is then moved on its own, by BFGS. A hop is given up if its ends relax to other places, if over 0.12 eV/Å is left on its top image, or if an atom jumps over 2.2 Å between images. In a larger cell BFGS relaxes each form and saddle to 0.01 eV/Å or for 110 steps, with a saddle kept from moving along its unstable mode, or along its band if none is found. It counts as lost there if its fastest atom's distance to one of its 4 nearest neighbours changes by over 0.3 Å. Any band still running 120 minutes into the search is stopped, and so is any relaxation at 180 minutes.", "Fixed settings of the denser bands in PET-MAD: up to 12 hops that still have no saddle, and may decide the easiest path or the barrier that was asked for, get such bands from two starts, and keep the lower. Those have 7 to 35 images between their ends, whatever number the run has set, and springs of 5 eV/Å². FIRE moves them whole for up to 250 steps, and only then do their top images climb, by BFGS. They are given up 220 minutes into the search, and in this potential the search's other two limits on time are 180 minutes longer than usual.", "Fixed settings of DFT's correction of a hop: it takes up to 10 quasi-Newton steps, which start from the potential's force constants and move no atom over 0.2 Å. They end once the next is predicted to change the energy by under 0.02 eV, or 0.06 after the last that is allowed, and that change is added. A saddle whose first forces reach 0.15 eV/Å (rms) is also tested by a step off it, if any step is left.", "The remaining notes are on the crystal's structure and ground state.", "A measured crystal that otherwise matches it is reported with a distortion to a lower symmetry, which the calculated one lacks.", "The gap in r²SCAN is typically 20 to 30% too narrow, by our tests."], "caution": "Some of these results are doubtful; see the notes after them.", "structure": {"cell": {"a": 6.558, "b": 8.786, "c": 6.887, "beta": 113.21}, "sites": [["Ca", "4e", 0, 0.3291, 0.25], ["Ge", "4a", 0, 0, 0], ["Ge", "4e", 0, 0.685, 0.25], ["O", "4e", 0, 0.0689, 0.25], ["O", "8f", 0.1055, 0.202, 0.6017], ["O", "8f", 0.1934, 0.44, 0.9267]], "relaxed_in": "r²SCAN", "starting_structure": "a calculated one from the Materials Project"}, "values": {"barrier_eV": 3.26, "path_crosses_the_crystal": "along [101]", "hops_calculated_in_DFT": [{"between": "two Ca sites", "length_Å": 3.95, "saddle_above_the_lowest_form_eV": 3.26}, {"between": "two Ca sites", "length_Å": 4.57, "direction": "in the bc plane", "saddle_above_the_lowest_form_eV": 3.63}], "neighbours_of_the_moving_ion": {"at_the_limiting_saddle": "4 O at 2.04 to 2.37 Å, 2 more O at 2.62 Å and 4 Ge at 2.93 to 3.12 Å", "nearest_other_atom_there": "O at 3.51 Å", "nearest_O_there_had_they_not_moved": "1.44 to 2.44 Å", "nearest_O_when_it_is_on_its_lattice_site": "7 at 2.29 to 2.50 Å"}, "size_correction_in_the_barrier_eV": -0.2, "by_the_learned_potential_alone": {"barrier_eV": 3.32, "energies_along_the_limiting_hop_without_size_correction_eV": [0.0, 0.44, 1.59, 2.81, 3.52, 2.84, 1.66, 0.47, 0.01], "limiting_hop_bows_by_Å": 0.1}}, "ground_state": {"method": "r²SCAN", "program": "dft", "energy_above_hull_meV_per_atom": 0, "magnetic_order": "none"}, "notes_on_the_results": {"notes": ["On the potential's vacancy and saddle, r²SCAN found forces of 0.10 eV/Å (rms). Relaxing them in r²SCAN moved atoms by up to 0.07 Å. That took 1 step for the vacancy and 1 step for the saddle.", "Joining hops into one network in all three directions takes 3.63 eV, by a calculation that rests partly on structures which only the potential relaxed.", "The potential's own barrier is rough, as any over 3 eV is, since a potential learns few cells that are so squeezed.", "In the supercell the potential has 3.52 eV for the saddle that limits its own easiest path, and on the same structures, with no atom moved, a second potential, PET-OMat, has 3.49 eV.", "The search follows a limited number of forms and hops, and can miss a lower path. Of 4 candidate hops, 2 were followed to a saddle. The search dropped 2 of the 4 beforehand, for lying over about 5 eV halfway or for sliding to another resting place."]}, "run_times": {"this_property": ["The learned potential PET-MAD, relaxations and nudged elastic bands for a vacancy's hops, then single points of the smaller cell in PET-OMat (79 atoms, at least 2 paths, minima and saddles relaxed again with 319 atoms): 4.1 min on 16 vCPUs (AMD EPYC).", "The learned potential PET-MAD, finite-difference Hessian to precondition DFT's steps, 3 runs (79 atoms): 75 to 88 s each on 4 vCPUs (AMD EPYC), summing to 4.2 min.", "r²SCAN single point, 6 runs (79 atoms, 1 k-point, charged cell): 18 to 34 s each on 4 vCPUs (Intel Xeon), summing to 2.4 min.", "Together these used 91 vCPU-minutes."]}}